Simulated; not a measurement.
{"conductor": "IrAl (CsCl type)", "grain_boundary": "asymmetric 52.2° boundary (3 -4 0)/(2 -11 10) (Σ75)", "guest": "Al in place of Ir", "series": ["Al in place of Ir at the asymmetric 52.2° boundary (3 -4 0)/(2 -11 10) (Σ75) of IrAl (CsCl type)", "2.98 guests per nm² at the asymmetric 52.2° boundary (3 -4 0)/(2 -11 10) (Σ75) of IrAl (CsCl type)"], "method_of_the_energies": "Plane-wave PAW DFT in our DFT code, at 0 K, without vibrations or spin–orbit coupling. The periodic cell has 318 atoms, and two boundaries about 16 Å apart, which an inversion makes alike. r²SCAN relaxed its atoms (to 0.015 eV/Å, on a coarser mesh, and without the program's test for saddles) and its third vector. The energies are single points on a mesh of 16 k-points in the whole zone, in a single layer along the normal, with a Gaussian smearing of 0.15 eV extrapolated to none, and with the search for lower electronic states on. Those in PBEsol and RPBE are on r²SCAN's structures, scaled evenly to each method's own bulk volume. The plane waves fade out smoothly around 570 eV in r²SCAN, 450 eV in PBEsol and 450 eV in RPBE. The segregation energy is the mean cost of moving a guest to the boundary from the perfect crystal, so a negative one favours the boundary. In the perfect crystal the guest is the same antisite, which needn't be the way in which the crystal takes up that excess. That cell is fixed, and has 144 sites and 70 k-points. Any of the host's formula units that are gained or lost count at the bulk's energy. The clean boundary has the same cutoffs and k-points.", "method_of_the_resistance": "Landauer transmission at zero bias between two semi-infinite perfect crystals, from plane-wave PAW DFT in our DFT code, in r²SCAN, PBEsol, LAK (the meta-GGA of Lebeda, Aschebrock and Kümmel) and PBEsol+SOC (with spin–orbit coupling), all on one structure. The junction's potential comes from a slab of 461 atoms, with about 15 Å or more of each crystal, k-points that span 38 Å or more, a Gaussian smearing of 0.1 eV and no search for lower electronic states. Each crystal's potential comes from a bulk run of its own. The plane waves fade out smoothly around 570 eV in r²SCAN, 330 eV in PBEsol, 570 eV in LAK and 330 eV in PBEsol+SOC. The conductance per area, G, is averaged over the electrons' energies at 300 K, with the atoms at rest, and is summed over 50 inequivalent k-points in r²SCAN, on a fixed mesh of 12×8. With G₁ and G₂ the perfect crystals' ballistic conductances, the specific resistance is 1/G − (1/G₁ + 1/G₂)/2, a formula that takes the arriving electrons' directions to be randomised. 1 fΩ m² is 10⁻¹⁵ Ω m². The junction is one boundary of the periodic cell, cut midway to the next on each side, and not relaxed again. The program's second, refined self-consistent run was left out.", "structure_found_by": "The clean boundary is the lowest that r²SCAN relaxed after a search on learned potentials. Each of its repeats was given 4 guests. 4 independent searches, and one more from their best, made 12,960 trials on the learned NEP89 and PET-MAD-XS, many with annealing, that varied the guests' places and the host's atoms. The learned PET-MAD ranked the best, and another learned potential annealed the lowest again. r²SCAN relaxed 18 candidates, and this is the lowest that ended soundly, as the relaxation's mesh ranked them. No larger repeat was tried, and the search kept the boundary to a layer about 10 Å thick. The host could rebuild, so the added resistance includes any change of the host's own form, and the segregation energy any gain that the clean boundary's search had missed. A guest here is one more Al atom and one Ir atom fewer, on no fixed site.", "tests": "For three lone O and C atoms at such boundaries in Ru and Cu, finer meshes at the boundary changed the segregation energy by at most 0.025 eV (2.5%). A finer sum over k-points, with 15 Å of each crystal in place of 11, changed the added resistance by at most 3% of itself. Thicker grains weren't tested with a guest. Without one, grains about 1.7 times as thick changed the resistance by 7% in MoSi2, by 4% in Cu and by under 2% in seven other conductors. On 15 ordered grain boundaries in 11 conductors, 25 Å of each crystal in the slab changed the resistance by at most 0.5%. As a second code, SIESTA with TBtrans repeated 21 of our smaller general boundaries and faults in PBEsol, on the same structures and by the same formula. Of those, 9 had guests, and all were drawn at random. Our DFT code's whole resistance differed from SIESTA's by a median 0.9%, and by at most 19%.", "lab_check": "We found no usable measurement of what a known amount of an impurity adds to a boundary's resistance. On elemental metals' clean boundaries this method missed its lab check, as in earlier studies, since real polycrystals resisted up to several times as much. These energies haven't been compared with measurements.", "geometry": {"chosen": "At random, from the boundaries with unlike planes on the two sides that fit a small periodic cell, are turned by over 15° and lie over 10° from a symmetric one, leaving out those near Σ3 to Σ11. It stands for a general boundary, but isn't a draw from a real film's.", "lower grain": {"plane": "(3 -4 0)", "along_x": "[0 0 -1]"}, "upper grain": {"plane": "(2 -11 10)", "along_x": "[-1 -2 -2]"}, "disorientation_deg": 52.2, "that_smallest_equivalent_rotation's_axis_from_the_boundary's_normal_deg": 90, "sigma": 75, "largest_strain_of_either_grain_in_the_plane_percent": 0.0, "r²SCAN_lattice_constants_A": [2.994, 2.994, 2.994]}, "doubts": ["The added resistance includes any change of the host's own form, which wasn't told apart from the guests' effect.", "Some of these results are doubtful; see the notes after them."], "guests_per_nm2": 2.98, "Al_atoms_beyond_the_formula's_per_nm2": 6.0, "segregation_energy_eV": {"r²SCAN": -2.43, "PBEsol": -2.31, "RPBE": -2.23}, "resistance": {"r²SCAN": {"specific_resistance_fOhm_m2": 9.63, "conductance_per_fOhm_m2": 0.07772, "perfect_crystal's_ballistic_conductance_per_fOhm_m2": {"lower grain": 0.307, "upper grain": 0.31}, "percent_of_channels_reflected": {"lower grain": 74.7, "upper grain": 75.0}, "percent_that_must_reflect_for_want_of_a_channel_at_the_same_wavevector_of_this_cell": {"lower grain": 14.0, "upper grain": 15.0}, "change_in_the_resistance_on_every_other_k_point_percent": -0.7}, "PBEsol": {"specific_resistance_fOhm_m2": 8.49, "conductance_per_fOhm_m2": 0.08647, "perfect_crystal's_ballistic_conductance_per_fOhm_m2": 0.326, "percent_of_channels_reflected": 73.4, "percent_that_must_reflect_for_want_of_a_channel_at_the_same_wavevector_of_this_cell": 13.0, "change_in_the_resistance_on_every_other_k_point_percent": -0.7}, "LAK": {"specific_resistance_fOhm_m2": 11.8, "conductance_per_fOhm_m2": 0.06502, "perfect_crystal's_ballistic_conductance_per_fOhm_m2": 0.281, "percent_of_channels_reflected": 76.9, "percent_that_must_reflect_for_want_of_a_channel_at_the_same_wavevector_of_this_cell": 16.0, "change_in_the_resistance_on_every_other_k_point_percent": -3.1}, "PBEsol+SOC": {"specific_resistance_fOhm_m2": 9.42, "conductance_per_fOhm_m2": 0.07883, "perfect_crystal's_ballistic_conductance_per_fOhm_m2": {"lower grain": 0.305, "upper grain": 0.308}, "percent_of_channels_reflected": {"lower grain": 74.1, "upper grain": 74.4}, "percent_that_must_reflect_for_want_of_a_channel_at_the_same_wavevector_of_this_cell": {"lower grain": 11.0, "upper grain": 12.0}, "change_in_the_resistance_on_every_other_k_point_percent": -3.0}}, "its_range_across_methods_as_percent_of_their_mean": 33.8, "resistivity_that_one_such_boundary_across_a_line_every_10_nm_would_add_uOhm_cm": {"r²SCAN": 96.3, "PBEsol": 84.9, "LAK": 118, "PBEsol+SOC": 94.2}, "the_clean_boundary": {"r²SCAN_energy_J_m2": 1.59, "specific_resistance_fOhm_m2": {"r²SCAN": 9.71, "PBEsol": 8.8, "LAK": 11.7, "PBEsol+SOC": 9.67}}, "added_resistance": {"fOhm_m2": {"r²SCAN": -0.08, "PBEsol": -0.31, "LAK": 0.08, "PBEsol+SOC": -0.25}, "as_percent_of_the_clean": {"r²SCAN": -0.9, "PBEsol": -3.5, "LAK": 0.7, "PBEsol+SOC": -2.6}, "agreement": "It's within our margin of 1.5% in some of the methods.", "fOhm_m2_on_every_other_k_point": {"r²SCAN": 0.24, "PBEsol": -0.27, "LAK": 0.3, "PBEsol+SOC": -0.11}}, "the_boundary": {"about": "In r²SCAN, against the perfect crystal with as many atoms, so that the excess volume and the changes in pairs include the change of composition. An atom is disturbed if its dozen or so nearest neighbours lie, as a root mean square, over 0.26 Å from their places on either side, where one of the wrong element counts as missing. A guest's neighbours reach to 1.25 times its shortest bond to another element, allowing for the atoms' sizes.", "the_guest_in_the_bulk": {"sort": "in an atom's place", "neighbours_A": [["Al", 2.64], ["Al", 2.64], ["Al", 2.64], ["Al", 2.64], ["Al", 2.64], ["Al", 2.64], ["Al", 2.64], ["Al", 2.64], ["Ir", 2.94], ["Ir", 2.94], ["Ir", 2.94], ["Ir", 2.94], ["Ir", 2.94], ["Ir", 2.95]], "Voronoi_volume_A3": 13.8}, "host's_atoms_gained_by_each_repeat": -2, "with_the_guests": {"repeat's_area_A2": 134.4, "excess_volume_A3_per_A2": 0.6, "disturbed_atoms_per_nm2": 46.1, "thickness_of_their_layer_A": 8.5, "change_in_pairs_within_2.79_A_per_nm2": {"Al–Al": 18.6, "Al–Ir": -37.9, "Ir–Ir": 0.0}, "shortest_distances_A": {"Al–Al": {"here": 2.45, "in_the_bulk": 2.99}, "Al–Ir": {"here": 2.41, "in_the_bulk": 2.59}, "Ir–Ir": {"here": 2.86, "in_the_bulk": 2.99}}, "roomiest_hole's_distance_to_its_atoms_A": {"here": 2.4, "in_the_bulk": 1.67}}, "clean": {"repeat's_area_A2": 134.4, "excess_volume_A3_per_A2": 0.53, "disturbed_atoms_per_nm2": 37.9, "thickness_of_their_layer_A": 6.0, "change_in_pairs_within_2.79_A_per_nm2": {"Al–Al": 5.2, "Al–Ir": -31.2, "Ir–Ir": 5.2}, "shortest_distances_A": {"Al–Al": {"here": 2.58, "in_the_bulk": 2.99}, "Al–Ir": {"here": 2.35, "in_the_bulk": 2.59}, "Ir–Ir": {"here": 2.68, "in_the_bulk": 2.99}}, "roomiest_hole's_distance_to_its_atoms_A": {"here": 2.19, "in_the_bulk": 1.67}}}, "structure": {"repeat_in_the_plane_A": [[8.9808, 0.0, 0.0], [-2.9936, 14.968, 0.0]], "lower_crystal": {"fills_the_heights_below_A": -0.15, "vectors_A": [[-2.9936, 0.0, 0.0], [0.0, -14.968, 0.0], [0.0, -4.191, 0.5987]], "atoms_A": [["Ir", 4.49, 0.0, 0.0], ["Al", 2.994, 2.096, -0.299]]}, "atoms_between_A": [["Ir", 7.484, 0.01, -0.012], ["Ir", 4.49, 0.0, 0.0], ["Ir", 1.497, -0.01, 0.012], ["Al", 3.005, 12.879, 0.321], ["Al", 5.995, 12.881, 0.324], ["Al", 0.01, 12.877, 0.329], ["Ir", 4.502, 10.778, 0.598], ["Ir", -1.484, 10.775, 0.602], ["Ir", 1.505, 10.769, 0.61], ["Al", 5.989, 8.676, 0.911], ["Al", 2.997, 8.675, 0.913], ["Al", 0.003, 8.673, 0.922], ["Ir", 4.484, 6.592, 1.179], ["Ir", 7.476, 6.59, 1.187], ["Ir", 1.489, 6.583, 1.196], ["Al", 5.971, 4.497, 1.483], ["Al", 2.982, 4.493, 1.488], ["Al", -0.015, 4.493, 1.496], ["Ir", 4.486, 2.379, 1.753], ["Ir", 1.487, 2.38, 1.765], ["Ir", 7.475, 2.382, 1.767], ["Al", 6.0, 0.283, 2.106], ["Al", 3.003, 0.283, 2.121], ["Al", 0.0, 0.288, 2.121], ["Ir", 4.507, 13.181, 2.387], ["Ir", 1.515, 13.157, 2.402], ["Ir", -1.477, 13.161, 2.413], ["Al", 6.016, 11.063, 2.685], ["Al", 3.002, 11.064, 2.694], ["Al", 0.016, 11.061, 2.71], ["Ir", 4.493, 8.969, 2.987], ["Ir", -1.498, 8.977, 3.012], ["Ir", 1.5, 8.966, 3.015], ["Al", 2.969, 6.88, 3.32], ["Al", 5.974, 6.884, 3.324], ["Al", -0.021, 6.878, 3.327], ["Ir", 4.469, 4.792, 3.525], ["Ir", 7.449, 4.792, 3.548], ["Ir", 1.474, 4.779, 3.553], ["Al", 2.988, 2.672, 3.824], ["Al", 5.972, 2.678, 3.834], ["Al", -0.023, 2.676, 3.852], ["Ir", 4.521, 0.563, 4.171], ["Ir", 1.506, 0.584, 4.188], ["Ir", 7.492, 0.575, 4.206], ["Al", 6.034, 13.47, 4.55], ["Al", 3.019, 13.47, 4.567], ["Al", 0.054, 13.46, 4.571], ["Ir", 4.537, 11.351, 4.7], ["Ir", 1.514, 11.354, 4.773], ["Ir", -1.457, 11.352, 4.781], ["Al", 0.011, 9.231, 5.161], ["Al", 3.05, 9.244, 5.203], ["Al", 5.924, 9.263, 5.229], ["Ir", 7.443, 7.162, 5.395], ["Ir", 4.454, 7.168, 5.398], ["Ir", 1.45, 7.148, 5.399], ["Al", -0.11, 5.096, 5.669], ["Al", 2.993, 5.114, 5.69], ["Al", 5.892, 5.113, 5.775], ["Ir", 4.466, 2.975, 5.841], ["Ir", 1.479, 2.979, 5.848], ["Ir", 7.437, 2.956, 5.876], ["Al", 3.104, 0.891, 6.301], ["Al", -0.016, 0.844, 6.421], ["Al", 6.026, 0.906, 6.576], ["Ir", -1.403, 13.778, 6.614], ["Ir", 4.554, 13.736, 6.618], ["Ir", 1.585, 13.751, 6.718], ["Al", 3.153, 11.571, 6.719], ["Al", 6.03, 11.59, 6.809], ["Al", 0.042, 11.578, 6.938], ["Ir", -1.475, 9.519, 7.17], ["Ir", 1.601, 9.514, 7.19], ["Al", 5.823, 7.515, 7.532], ["Al", 2.965, 7.244, 7.591], ["Ir", 1.314, 5.354, 7.706], ["Al", -0.087, 3.206, 7.803], ["Al", 3.005, 3.567, 7.81], ["Ir", 7.327, 5.417, 7.874], ["Al", 5.813, 3.348, 7.884], ["Al", -0.085, 7.559, 7.892], ["Ir", 1.708, 1.181, 8.297], ["Al", 3.647, 9.56, 8.574], ["Ir", 4.669, 11.836, 8.847], ["Al", 3.489, 14.201, 8.892], ["Al", 2.005, 11.7, 8.937], ["Al", 4.049, 0.248, 8.942], ["Ir", -0.065, 13.001, 9.023], ["Al", -2.495, 13.745, 9.061], ["Al", -1.718, 11.067, 9.121], ["Al", 8.508, 1.283, 9.656], ["Ir", 6.014, 1.727, 9.718], ["Al", 2.602, 5.538, 9.922], ["Ir", 1.03, 3.489, 9.925], ["Ir", 5.001, 4.615, 9.944], ["Al", 3.481, 2.522, 9.969], ["Al", 7.507, 4.014, 9.979], ["Al", 6.551, 6.793, 10.094], ["Ir", 4.082, 7.623, 10.115], ["Ir", 0.072, 6.196, 10.141], ["Al", 1.506, 8.43, 10.165], ["Ir", -1.017, 9.002, 10.411], ["Al", 5.506, 9.788, 10.64], ["Ir", 2.986, 10.436, 10.842], ["Al", 0.341, 11.156, 10.886], ["Ir", 2.023, 13.203, 11.146], ["Al", 4.637, 12.529, 11.178], ["Al", -0.564, 13.863, 11.286], ["Ir", 6.016, 14.617, 11.525], ["Al", 6.542, 0.232, 11.578], ["Al", 1.556, 1.655, 11.657], ["Ir", 4.027, 0.935, 11.726], ["Al", 5.541, 3.062, 11.893], ["Ir", 8.031, 2.416, 11.897], ["Ir", 3.063, 3.82, 12.052], ["Al", 0.545, 4.536, 12.107], ["Al", 4.539, 5.917, 12.151], ["Ir", 7.02, 5.217, 12.192], ["Ir", 2.058, 6.614, 12.304], ["Al", -0.461, 7.33, 12.344], ["Ir", 6.01, 7.981, 12.505], ["Al", 3.534, 8.665, 12.565], ["Al", -1.498, 10.135, 12.7], ["Ir", 1.023, 9.387, 12.711], ["Ir", 5.023, 10.766, 13.006], ["Al", 2.511, 11.507, 13.065], ["Al", -2.421, 12.805, 13.185], ["Ir", 0.028, 12.165, 13.209], ["Ir", 4.017, 13.556, 13.447], ["Al", 1.542, 14.228, 13.51], ["Ir", 2.048, -0.002, 13.65], ["Al", 8.543, 0.711, 13.75], ["Ir", 6.064, 1.405, 13.862], ["Al", 3.553, 2.096, 13.906], ["Ir", 1.07, 2.813, 14.019], ["Al", 7.538, 3.514, 14.11], ["Ir", 5.048, 4.206, 14.197], ["Al", 2.544, 4.92, 14.26], ["Ir", 0.046, 5.61, 14.37], ["Al", 6.527, 6.308, 14.438], ["Ir", 4.032, 6.987, 14.527], ["Al", 1.533, 7.693, 14.594], ["Ir", -0.964, 8.389, 14.703], ["Al", 5.533, 9.07, 14.821], ["Ir", 3.013, 9.759, 14.945], ["Al", 0.535, 10.47, 15.033], ["Ir", -1.952, 11.166, 15.165], ["Al", 4.539, 11.858, 15.271], ["Ir", 2.043, 12.57, 15.396], ["Al", -0.453, 13.274, 15.49], ["Ir", 6.04, 13.964, 15.585], ["Al", 3.553, 14.678, 15.71], ["Ir", 4.059, 0.413, 15.811], ["Al", 1.56, 1.098, 15.912], ["Ir", 8.066, 1.815, 16.027], ["Al", 5.554, 2.507, 16.112], ["Ir", 3.06, 3.2, 16.205], ["Al", 0.565, 3.886, 16.292], ["Ir", 7.046, 4.594, 16.39], ["Al", 4.545, 5.288, 16.469]], "upper_crystal": {"fills_the_heights_above_A": 16.519, "vectors_A": [[-8.9808, 0.0, 0.0], [2.9936, -14.968, 0.0], [3.9915, 1.397, 0.1996]], "atoms_A": [["Ir", 7.039, 4.589, 16.37], ["Al", 4.545, 5.288, 16.469]]}}, "notes_on_the_results": {"doubts": ["Fewer than two of the independent searches ended on a form that r²SCAN puts within 0.03 J/m² of this one, so a lower one may well exist.", "In r²SCAN, PBEsol, LAK and PBEsol+SOC: a crystal's potential in the slab strays from its bulk's by over 0.15 eV somewhere, so the slab may be too short."]}, "run_times": ["search for the boundary's low forms, on the learned potentials NEP89, PET-MAD-XS and PET-MAD, 5 runs: 7,602 to 7,620 s each on 32 vCPUs (AMD EPYC, Intel Xeon).", "anneals by molecular dynamics, and relaxations with a learned potential, and not DFT, 2 runs (318 to 322 atoms): 621 to 656 s each on one shared H100.", "r²SCAN relaxation of a form of the boundary, in our DFT code, 18 runs (318 to 322 atoms): 174 to 607 s each on 32 vCPUs (AMD EPYC, AMD EPYC 9755, Intel Xeon).", "r²SCAN relaxation of the guest in the perfect crystal, in our DFT code (144 atoms): 12 s on one H100.", "r²SCAN single point of the perfect supercell, in our DFT code, 2 runs (144 atoms): 11 to 62 s each on one H100.", "r²SCAN single point of the guest in the perfect crystal, in our DFT code (144 atoms): 69 s on one H100.", "PBEsol relaxation of the bulk, in our DFT code (2 atoms): 7 s on one H200.", "PBEsol single point of the guest in the perfect crystal, in our DFT code (144 atoms): 43 s on one H100.", "PBEsol single point of the perfect supercell, in our DFT code (144 atoms): 48 s on one H100.", "RPBE relaxation of the bulk, in our DFT code (2 atoms): 13 s on one H200.", "RPBE single point of the guest in the perfect crystal, in our DFT code (144 atoms): 37 s on one H100.", "RPBE single point of the perfect supercell, in our DFT code (144 atoms): 27 s on one H100.", "r²SCAN single point of the bicrystal with its guests, in our DFT code (318 atoms): 141 s on one H100.", "r²SCAN single points of the grains' perfect crystals, in our DFT code (2 atoms): 16 s on one H100.", "PBEsol single point of the bicrystal with its guests, in our DFT code (318 atoms): 69 s on one H100.", "PBEsol single points of the grains' perfect crystals, in our DFT code (2 atoms): 11 s on one H200.", "RPBE single point of the bicrystal with its guests, in our DFT code (318 atoms): 76 s on one H100.", "RPBE single points of the grains' perfect crystals, in our DFT code (2 atoms): 16 s on one H200.", "r²SCAN single point of the bicrystal, in our DFT code (322 atoms): 141 s on one H200.", "PBEsol single point of the bicrystal, in our DFT code (322 atoms): 58 s on one H200.", "RPBE single point of the bicrystal, in our DFT code (322 atoms): 66 s on one H200.", "r²SCAN transmission in our DFT code, 2 runs (461 to 463 atoms): 820 to 897 s each on one H100.", "PBEsol transmission in our DFT code, 2 runs (461 to 463 atoms): 266 to 298 s each on one H100.", "LAK transmission in our DFT code, 2 runs (461 to 463 atoms): 789 to 934 s each on one H100.", "PBEsol+SOC transmission in our DFT code, 2 runs (461 to 463 atoms): 3,280 to 3,414 s each on one H100."]}